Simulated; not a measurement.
{"formula": "HfZr6Zn2", "space_group": "P-1", "property": "Bader charges", "method": {"name": "r²SCAN, with Bader's analysis of the density", "program": "our DFT code", "known_error": "In our tests on over 100 crystals, our DFT code's and VASP's mean charges of an element differed by 0.01 e in the median, and by about 0.3 e at most, in perchlorates, where our DFT code's match a calculation with all the electrons."}, "notes": ["Sites are numbered by element in the order of the structure's list, and are given only where an element's atoms differ by 0.05 e or more.", "A Bader charge is not an oxidation state: in a salt it's usually smaller, and in an alloy it also counts how the atoms share the space.", "Our own script averages the atoms' charges, and gives any maximum of the density on a bond between two like atoms of a non-metal or metalloid to those atoms.", "Electrons between the atoms, as in an electride, count as an atom's unless the density has a maximum there.", "The values leave out spin–orbit coupling."], "caution": "The crystal's structure or ground state is in some doubt; see the notes after the results.", "values": {"mean_charges_e": {"Hf": -0.17, "Zr": 0.42, "Zn": -1.16}, "charges_of_unlike_sites_e": {"Zr1": 0.44, "Zr2": 0.49, "Zr3": 0.32}, "mean_basin_volumes_Å3": {"Hf": 22.8, "Zr": 20.3, "Zn": 21.6}}, "structure": {"cell": {"a": 5.174, "b": 5.438, "c": 7.129, "alpha": 74.21, "beta": 77.05, "gamma": 84.66}, "sites": [["Hf", "1a", 0, 0, 0], ["Zr", "2i", 0.1268, 0.5564, 0.7629], ["Zr", "2i", 0.2345, 0.1352, 0.55], ["Zr", "2i", 0.4423, 0.2152, 0.1046], ["Zn", "2i", 0.3159, 0.6824, 0.3221]], "relaxed_in": "r²SCAN", "starting_structure": "a calculated one from the Alexandria database"}, "ground_state": {"method": "r²SCAN", "program": "our DFT code", "energy_above_hull_meV_per_atom": 113, "magnetic_order": "none"}, "notes_on_the_results": {"notes": ["The remaining notes are on the crystal's structure and ground state.", "Started from a learned potential's guess instead, DFT relaxes the crystal into another form, with space group C2/m and 21.17 Å³ per atom, which is 7 meV per atom lower, and which the energy above the hull doesn't count."]}, "run_times": {"this_property": ["Our DFT code, r²SCAN single point with Bader charges (9 atoms, 540 k-points): 26 s on 16 vCPUs (AMD EPYC)."]}}